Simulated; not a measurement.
{"formula": "FeOF3", "space_group": "P-1", "property": "electric field gradients and quadrupole couplings", "method": {"name": "r²SCAN+U+rVV10 (U = 2.5 eV on Fe)", "program": "dft", "known_error": "In our tests on 74 crystals, none a known magnet or with a U, 83 quadrupole couplings lay typically 10% from the measured ones, but small ones can be far off, and in four salts with nearly degenerate d orbitals Fe's Mössbauer splittings were mostly 1.6 to 3 times too large."}, "notes": ["The gradients are for atoms at rest. Vzz is the tensor's principal value of largest size. A coupling is the size of eQVzz/h, for the isotope's tabulated quadrupole moment Q (Stone, IAEA, INDC(NDS)-0833, 2021). A site's number counts its element's sites in the structure's order.", "The gradients are those of the magnetic state, whose order, uneven filling of the orbitals or slight distortion can give a site a gradient or an asymmetry that the structure's symmetry forbids. Where it makes a site's atoms differ, the largest is given. An NQR line leaves out the hyperfine field of that order, which would split it.", "The remaining notes are on the crystal's structure and ground state.", "In our tests on five chlorides and bromides, the gap in r²SCAN with a U was up to 1.5 eV too narrow. We have tested no fluoride, whose gap may be several eV too narrow.", "r²SCAN+U+rVV10 can choose the wrong magnetic order, or give one to a crystal that really has none."], "caution": "Some of these results are doubtful; see the notes after them.", "values": {"sites": {"Fe": {"Vzz_1e21_V_per_m2": 3.41, "asymmetry": 0.92}, "O": {"Vzz_1e21_V_per_m2": 14.4, "asymmetry": 0.01, "Vzz_axis": "towards a neighbouring O", "isotope": "17O", "quadrupole_coupling_size_MHz": 8.89, "highest_NQR_line_MHz": 2.67}, "F1": {"Vzz_1e21_V_per_m2": 7.29, "asymmetry": 0.96}, "F2": {"Vzz_1e21_V_per_m2": -7.23, "asymmetry": 0.81}, "F3": {"Vzz_1e21_V_per_m2": 12.8, "asymmetry": 0.04}}}, "structure": {"cell": {"a": 3.848, "b": 6.019, "c": 6.687, "alpha": 104.13, "beta": 90.23, "gamma": 90.03}, "sites": [["Fe", "2i", -0.0002, 0.2508, -0.0013], ["O", "2i", 0.496, 0.102, 0.536], ["F", "2i", 0.001, 0.0525, 0.1903], ["F", "2i", 0.0015, 0.5514, 0.1928], ["F", "2i", 0.5001, 0.7487, 0.9981]], "relaxed_in": "r²SCAN+U+rVV10 (U = 2.5 eV on Fe)", "starting_structure": "a calculated one from the Alexandria database"}, "ground_state": {"method": "r²SCAN+U+rVV10", "program": "dft", "energy_above_hull_meV_per_atom": 64, "magnetic_order": "antiferromagnetic"}, "notes_on_the_results": {"notes": ["By Löwdin's projections, O's p orbital along the axis of Vzz holds 1.17 electrons, and the two across it 1.49 each on average. These counts move charge from anions to cations, so they compare only between sites with like neighbours, and to about 0.03 electron. In our tests such counts followed large changes of a gradient, but not always those of about 10%.", "Where the asymmetry is near 1, Vzz's sign and axis say little.", "The remaining notes are on the crystal's structure and ground state.", "The crystal's structure is within 0.1 Å of space group P2/m.", "The crystal holds O₂ or O₃ units that are hardly reduced. They gain from oxygen's fitted energy without having reacted, so it looks more stable than it is."]}, "run_times": {"this_property": ["r²SCAN+U+rVV10 single point with electric field gradients (20 atoms, 144 k-points, spin-polarised): 34 s on 16 vCPUs (AMD EPYC).", "r²SCAN+U+rVV10 single point (20 atoms, 144 k-points, spin-polarised): 42 s on 16 vCPUs (AMD EPYC).", "Together these used 20 vCPU-minutes."]}}